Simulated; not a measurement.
{"series": "Ions by the loss of Cp from HfCp(NMe2)ₙ, in the gas", "what_changes": "the number of NMe2 ligands, n", "about": "These values are gathered from the members' own records, and the series may have further members that aren't given here. A pair of members is compared in the methods that have both. The methods disagree on it if two put it in opposite orders, each by more than any stated margin, and it's otherwise too close to tell if one is within that margin. Signs are counted likewise. A percentage is null where the mean size is within the margin. Agreement between methods doesn't show that they're right.", "quantities": [{"quantity": "the threshold at 0 K of dissociative attachment, with the electron on what is lost, in eV", "methods_and_checks": ["A threshold is the least energy that an electron has to bring for the parts at rest, with no barrier or resonance calculated, and a negative one means that the step gives out energy. Single points in PySCF, in a triple-zeta basis with diffuse functions (quadruple zeta for CCSD(T)), on ωB97X-D3(BJ) structures, with a shared spin–orbit shift and, unless the value is vertical, zero-point energy. A member may never have been made. Each ion has the lowest form that any start reached. Other isomers weren't searched for, and may lie lower. Thresholds of attachment aren't checked against measurements."], "members": [{"member": "e⁻ + HfCp → Hf + Cp⁻", "note": "In the reference determinant of CCSD(T), HfCp is a mixture of spins (⟨S²⟩ is 0.97, against 0.75 for a pure doublet), which makes CCSD(T) and B2GP-PLYP-D3(BJ) less sure. One determinant may give only part of the spin–orbit lowering of the free Hf, so thresholds that produce it may be too high.", "ωB97M-V": 2.42, "PBE0-D3(BJ)": 2.54, "r²SCAN-D4": 2.57, "B2GP-PLYP-D3(BJ)": 2.48, "CCSD(T)": 2.56}, {"member": "e⁻ + HfCp(NMe2) → Hf(NMe2) + Cp⁻", "note": "In ωB97M-V, HfCp(NMe2) is a mixture of spins (⟨S²⟩ is 0.33, against 0.00 for a pure singlet), and no energy is corrected for that.", "ωB97M-V": 2.4, "PBE0-D3(BJ)": 2.43, "r²SCAN-D4": 2.48, "B2GP-PLYP-D3(BJ)": 2.42, "CCSD(T)": 2.36}, {"member": "e⁻ + HfCp(NMe2)2 → Hf(NMe2)2 + Cp⁻", "ωB97M-V": 2.38, "PBE0-D3(BJ)": 2.51, "r²SCAN-D4": 2.7, "B2GP-PLYP-D3(BJ)": 2.48}, {"member": "e⁻ + HfCp(NMe2)3 → Hf(NMe2)3 + Cp⁻", "ωB97M-V": 2.68, "PBE0-D3(BJ)": 2.49, "r²SCAN-D4": 2.43, "B2GP-PLYP-D3(BJ)": 2.68}], "agreement": {"margin": 0.05, "all methods": {"on_each_member's_sign": {"agree": 4, "disagree": 0}, "on_each_pair's_order": {"agree": 0, "disagree": 2, "too_close_to_tell": 4}}, "PBE0-D3(BJ) against ωB97M-V": {"on_each_member's_sign": {"agree": 4, "disagree": 0}, "on_each_pair's_order": {"agree": 1, "disagree": 0, "too_close_to_tell": 5}, "mean_difference": 0.0225, "mean_absolute_difference_as_percent_of_the_mean_size": 4.8, "mean_absolute_difference_in_changes_between_members_as_percent_of_their_mean_size": 114.1}, "r²SCAN-D4 against ωB97M-V": {"on_each_member's_sign": {"agree": 4, "disagree": 0}, "on_each_pair's_order": {"agree": 0, "disagree": 2, "too_close_to_tell": 4}, "mean_difference": 0.075, "mean_absolute_difference_as_percent_of_the_mean_size": 8.1, "mean_absolute_difference_in_changes_between_members_as_percent_of_their_mean_size": 193.5}, "B2GP-PLYP-D3(BJ) against ωB97M-V": {"on_each_member's_sign": {"agree": 4, "disagree": 0}, "on_each_pair's_order": {"agree": 3, "disagree": 0, "too_close_to_tell": 3}, "mean_difference": 0.045, "mean_absolute_difference_as_percent_of_the_mean_size": 1.8, "mean_absolute_difference_in_changes_between_members_as_percent_of_their_mean_size": 37.0}, "CCSD(T) against ωB97M-V": {"on_each_member's_sign": {"agree": 2, "disagree": 0}, "on_each_pair's_order": {"agree": 0, "disagree": 0, "too_close_to_tell": 1}, "mean_difference": 0.05, "mean_absolute_difference_as_percent_of_the_mean_size": 3.7, "mean_absolute_difference_in_changes_between_members_as_percent_of_their_mean_size": null}}}, {"quantity": "the threshold at 0 K of dissociative ionisation, in eV", "methods_and_checks": ["A threshold is the least energy that an electron has to bring for the parts at rest, with no barrier or resonance calculated, and a negative one means that the step gives out energy. Single points in PySCF, in a triple-zeta basis with diffuse functions (quadruple zeta for CCSD(T)), on ωB97X-D3(BJ) structures, with a shared spin–orbit shift and, unless the value is vertical, zero-point energy. A member may never have been made. Each ion has the lowest form that any start reached. Other isomers weren't searched for, and may lie lower. The check that follows covers only the members that are marked as within it. On 16 measured thresholds of dissociative ionisation (of halomethanes, three hydrides and three carbonyls), ωB97M-V is off by a mean of 0.25 eV (2.1%), which passes the limit of 3% that was set beforehand, as do its trends."], "members": [{"member": "e⁻ + HfCp → Hf⁺ + Cp + 2 e⁻", "note": "In the reference determinant of CCSD(T), HfCp is a mixture of spins (⟨S²⟩ is 0.97, against 0.75 for a pure doublet), which makes CCSD(T) and B2GP-PLYP-D3(BJ) less sure. In ωB97M-V, Hf⁺ is a mixture of spins (⟨S²⟩ is 0.91, against 0.75 for a pure doublet), and no energy is corrected for that. Its own record has more doubts.", "ωB97M-V": 10.66, "PBE0-D3(BJ)": 10.84, "r²SCAN-D4": 10.8, "B2GP-PLYP-D3(BJ)": 10.81, "CCSD(T)": 10.8}, {"member": "e⁻ + HfCp(NMe2) → Hf(NMe2)⁺ + Cp + 2 e⁻", "note": "In ωB97M-V, HfCp(NMe2) is a mixture of spins (⟨S²⟩ is 0.33, against 0.00 for a pure singlet), and no energy is corrected for that. In the reference determinant of CCSD(T), Hf(NMe2)⁺ is a mixture of spins (⟨S²⟩ is 0.42, against 0.00 for a pure singlet), which makes CCSD(T) less sure.", "ωB97M-V": 10.08, "PBE0-D3(BJ)": 10.06, "r²SCAN-D4": 10.05, "B2GP-PLYP-D3(BJ)": 10.05, "CCSD(T)": 10.1}, {"member": "e⁻ + HfCp(NMe2)2 → Hf(NMe2)2⁺ + Cp + 2 e⁻", "ωB97M-V": 10.04, "PBE0-D3(BJ)": 9.85, "r²SCAN-D4": 9.83, "B2GP-PLYP-D3(BJ)": 10.03}, {"member": "e⁻ + HfCp(NMe2)3 → Hf(NMe2)3⁺ + Cp + 2 e⁻", "ωB97M-V": 9.69, "PBE0-D3(BJ)": 9.46, "r²SCAN-D4": 9.37, "B2GP-PLYP-D3(BJ)": 9.69}], "agreement": {"margin": 0.05, "all methods": {"on_each_member's_sign": {"agree": 4, "disagree": 0}, "on_each_pair's_order": {"agree": 5, "disagree": 0, "too_close_to_tell": 1}}, "PBE0-D3(BJ) against ωB97M-V": {"on_each_member's_sign": {"agree": 4, "disagree": 0}, "on_each_pair's_order": {"agree": 5, "disagree": 0, "too_close_to_tell": 1}, "mean_difference": -0.065, "mean_absolute_difference_as_percent_of_the_mean_size": 1.5, "mean_absolute_difference_in_changes_between_members_as_percent_of_their_mean_size": 47.5}, "r²SCAN-D4 against ωB97M-V": {"on_each_member's_sign": {"agree": 4, "disagree": 0}, "on_each_pair's_order": {"agree": 5, "disagree": 0, "too_close_to_tell": 1}, "mean_difference": -0.105, "mean_absolute_difference_as_percent_of_the_mean_size": 1.7, "mean_absolute_difference_in_changes_between_members_as_percent_of_their_mean_size": 52.9}, "B2GP-PLYP-D3(BJ) against ωB97M-V": {"on_each_member's_sign": {"agree": 4, "disagree": 0}, "on_each_pair's_order": {"agree": 5, "disagree": 0, "too_close_to_tell": 1}, "mean_difference": 0.0275, "mean_absolute_difference_as_percent_of_the_mean_size": 0.5, "mean_absolute_difference_in_changes_between_members_as_percent_of_their_mean_size": 18.6}, "CCSD(T) against ωB97M-V": {"on_each_member's_sign": {"agree": 2, "disagree": 0}, "on_each_pair's_order": {"agree": 1, "disagree": 0}, "mean_difference": 0.08, "mean_absolute_difference_as_percent_of_the_mean_size": 0.8, "mean_absolute_difference_in_changes_between_members_as_percent_of_their_mean_size": 20.7}}}, {"quantity": "the threshold at 0 K of dissociative attachment, with the electron on what remains, in eV", "methods_and_checks": ["A threshold is the least energy that an electron has to bring for the parts at rest, with no barrier or resonance calculated, and a negative one means that the step gives out energy. Single points in PySCF, in a triple-zeta basis with diffuse functions (quadruple zeta for CCSD(T)), on ωB97X-D3(BJ) structures, with a shared spin–orbit shift and, unless the value is vertical, zero-point energy. A member may never have been made. Each ion has the lowest form that any start reached. Other isomers weren't searched for, and may lie lower. Thresholds of attachment aren't checked against measurements."], "members": [{"member": "e⁻ + HfCp(NMe2)2 → Hf(NMe2)2⁻ + Cp", "ωB97M-V": 4.26, "PBE0-D3(BJ)": 4.16, "r²SCAN-D4": 4.14, "B2GP-PLYP-D3(BJ)": 4.37}, {"member": "e⁻ + HfCp(NMe2)3 → Hf(NMe2)3⁻ + Cp", "ωB97M-V": 4.35, "PBE0-D3(BJ)": 4.12, "r²SCAN-D4": 4.04, "B2GP-PLYP-D3(BJ)": 4.31}], "agreement": {"margin": 0.05, "all methods": {"on_each_member's_sign": {"agree": 2, "disagree": 0}, "on_each_pair's_order": {"agree": 0, "disagree": 1}}, "PBE0-D3(BJ) against ωB97M-V": {"on_each_member's_sign": {"agree": 2, "disagree": 0}, "on_each_pair's_order": {"agree": 0, "disagree": 0, "too_close_to_tell": 1}, "mean_difference": -0.165, "mean_absolute_difference_as_percent_of_the_mean_size": 3.8, "mean_absolute_difference_in_changes_between_members_as_percent_of_their_mean_size": 144.4}, "r²SCAN-D4 against ωB97M-V": {"on_each_member's_sign": {"agree": 2, "disagree": 0}, "on_each_pair's_order": {"agree": 0, "disagree": 1}, "mean_difference": -0.215, "mean_absolute_difference_as_percent_of_the_mean_size": 5.0, "mean_absolute_difference_in_changes_between_members_as_percent_of_their_mean_size": 211.1}, "B2GP-PLYP-D3(BJ) against ωB97M-V": {"on_each_member's_sign": {"agree": 2, "disagree": 0}, "on_each_pair's_order": {"agree": 0, "disagree": 1}, "mean_difference": 0.035, "mean_absolute_difference_as_percent_of_the_mean_size": 1.7, "mean_absolute_difference_in_changes_between_members_as_percent_of_their_mean_size": 166.7}}}]}